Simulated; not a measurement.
{"formula": "W2Rh5Pt5", "space_group": "C2/m", "property": "relaxed structure and formation energy", "method": {"name": "r²SCAN", "program": "dft", "known_error": "On alloys and other crystals with few anions or none in our tests, it missed measured formation enthalpies by 0.05 eV per atom and volumes by 1.5% on average. Its competing phases and elements may have used any of our builds. Put on one zero, their energies agreed within 0.13 meV per atom in nine of ten, but about one magnetic run in fifty ended in another state."}, "notes": ["A learned potential took the relaxation's first steps, and DFT finished it. No distortion of lower symmetry was looked for, except any that an order of spins or orbitals brings, so the crystal may be unstable against one.", "The values with spin–orbit coupling rest on a further run, with no atom moved. All the others leave it out.", "The hull is built from a list of measured and predicted phases of these elements, in the same method. Most of those were relaxed by a learned potential and then loosely by DFT, which in a few left the potential's cell as it was.", "In our tests the cohesive energies of 22 transition metals missed by 0.4 eV per atom on average, and a compound carries its elements' errors in proportion.", "The states at the Fermi level are averaged over about 0.1 eV.", "A label such as Rh1 counts that element's sites, in the structure's order.", "The formation energy is relative to bcc W, fcc Rh and fcc Pt.", "Our list of phases has no other structure of this formula, so none was compared."], "structure": {"cell": {"a": 11.564, "b": 3.874, "c": 8.697, "beta": 115.8}, "sites": [["W", "4i", 0.0881, 0, 0.7513], ["Rh", "2a", 0, 0, 0], ["Rh", "4i", 0.1629, 0, 0.4982], ["Rh", "4i", 0.2609, 0, 0.256], ["Pt", "2d", 0, 0.5, 0.5], ["Pt", "4i", 0.3342, 0, 0.999], ["Pt", "4i", 0.4201, 0, 0.7488]], "relaxed_in": "r²SCAN", "before_relaxation": {"source": "a calculated one from the Alexandria database", "space_group": "C2/m", "cell": {"a": 11.671, "b": 3.905, "c": 8.775, "beta": 115.84}, "sites": [["W", "4i", 0.0876, 0, 0.7514], ["Rh", "2a", 0, 0, 0], ["Rh", "4i", 0.1629, 0, 0.4977], ["Rh", "4i", 0.2602, 0, 0.2554], ["Pt", "2d", 0, 0.5, 0.5], ["Pt", "4i", 0.3341, 0, 0.999], ["Pt", "4i", 0.4203, 0, 0.749]]}}, "values": {"formation_energy_eV_per_atom": -0.243, "energy_above_hull_meV_per_atom": 12, "cohesive_energy_eV_per_atom": 6.21, "band_gap_eV": 0.0, "states_at_fermi_level_per_eV_per_atom": 0.79, "unenhanced_sommerfeld_coefficient_mJ_per_K2_per_mol_of_atoms": 1.85, "density_g_per_cm3": 17.59, "volume_Å3_per_atom": 14.62, "magnetic_order": "none", "formation_energy_with_spin_orbit_eV_per_atom": -0.234, "band_gap_with_spin_orbit_eV": 0.0, "states_at_fermi_level_with_spin_orbit_per_eV_per_atom": 0.81, "dimensions_of_bonding": 3, "is_polar": false, "nearest_neighbours_Å": {"W–Rh": 2.63, "Rh–Pt": 2.65, "Pt–Pt": 2.7}, "neighbours": {"W": "5 Rh at 2.63 to 2.77 Å and 7 Pt at 2.72 to 2.76 Å [cuboctahedron]", "Rh1": "8 Pt (4 at 2.72 and 4 at 2.76 Å), 2 W at 2.76 Å and 2 Rh at 2.87 Å [cuboctahedron]", "Rh2": "2 W at 2.69 and 2.77 Å, 5 Pt (2 at 2.71, 2 at 2.74 and 1 at 2.82 Å) and 5 Rh (2 at 2.73, 2 at 2.78 and 1 at 2.79 Å) [cuboctahedron]", "Rh3": "2 W at 2.63 Å, 6 Pt at 2.65 to 2.84 Å and 4 Rh (2 at 2.73, 1 at 2.79 and 1 at 2.87 Å) [cuboctahedron]", "Pt1": "6 Rh (2 at 2.65 and 4 at 2.71 Å), 2 Pt at 2.70 Å and 4 W at 2.76 Å [cuboctahedron]", "Pt2": "5 Rh (1 at 2.71, 2 at 2.72 and 2 at 2.78 Å), 3 W (1 at 2.72 and 2 at 2.75 Å) and 4 Pt (1 at 2.73, 2 at 2.75 and 1 at 2.76 Å) [cuboctahedron]", "Pt3": "3 Pt (1 at 2.70, 1 at 2.73 and 1 at 2.76 Å), 2 W at 2.74 Å and 7 Rh at 2.74 to 2.84 Å [cuboctahedron]"}, "shortest_distances_of_other_pairs_Å": {"W–W": 3.87}, "lowest_mixture_of_other_formulas": [{"formula": "WRh2Pt6", "space_group": "P4_2/mnm", "share_of_atoms": 0.6, "formation_energy_eV_per_atom": -0.237, "structure_is_by_analogy": true}, {"formula": "WRh3", "space_group": "P6_3/mmc", "share_of_atoms": 0.367, "formation_energy_eV_per_atom": -0.28, "structure_is_from": "the Materials Project"}, {"formula": "WRhPt2", "space_group": "Pmmn", "share_of_atoms": 0.033, "formation_energy_eV_per_atom": -0.3, "structure_is_from": "Alexandria"}], "energy_above_that_mixture_meV_per_atom": 12}, "notes_on_the_results": {"notes": ["No lower state came from starting with parallel or opposed spins."]}, "run_times": {"relaxation_and_ground_state": ["The learned potential PET-MAD, first guess at the structure, which DFT may not use (12 atoms): 14 s on 4 vCPUs (AMD EPYC).", "r²SCAN single point, 2 runs (12 atoms): 13 s (200 k-points, light settings) and 20 s (54 k-points, spin-polarised) on 4 vCPUs (AMD EPYC).", "r²SCAN single point, 18 runs (12 atoms): from 8 s to 21 s (both of those: 200 k-points, spin-polarised, light settings) on 16 vCPUs, summing to 3.6 min.", "r²SCAN relaxation (12 atoms, 240 k-points, 5 steps): 14 s on 16 vCPUs (AMD EPYC).", "r²SCAN single point with band energies (12 atoms, 240 k-points, bands at 314 k-points): 22 s on 16 vCPUs (AMD EPYC).", "r²SCAN single point with density of states (12 atoms, 108 k-points, 864-point k-mesh for the density of states): 13 s on 16 vCPUs (AMD EPYC).", "r²SCAN+SOC single point with density of states (12 atoms, 108 k-points, 864-point k-mesh for the density of states): 56 s on 16 vCPUs (AMD EPYC).", "Together these used 88 vCPU-minutes."]}}